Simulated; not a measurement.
{"property": "capture of carriers at a defect's level", "host": "rutile GeO₂", "formula": "GeO2", "space_group": "P4_2/mnm", "defect": "Os on a site of Ge", "symbol": "Os_Ge", "level": "(+2/+1)", "series": ["Capture at the levels of Os_Ge in rutile GeO₂", "Capture at the (+2/+1) level of Os_Ge in rutile GeO₂, alone and with a neighbouring defect", "Capture at the (+2/+1) level of defects on a site of Ge in rutile GeO₂", "Capture at the (+2/+1) level of Os on a cation's site, in several hosts"], "method": "Every value is calculated by DFT, and not measured, in our plane-wave PAW DFT code. Each is under its method's name: the screened hybrid HSE06; DD-r²SCAN, which is r²SCAN with a share of 1/ε∞ = 0.249 of unscreened exact exchange; the middle-range hybrid HISS; or plain r²SCAN, whose gap is too narrow. The cell has 144 sites, on r²SCAN's lattice, with one mean-value k-point and smooth cutoffs centred on 510 eV (HSE06 and HISS) and 540 eV (DD-r²SCAN and r²SCAN). Each charge's start came from a search of many sites, shapes and spins in r²SCAN and HSE06. HSE06 relaxed those starts. To find two states that a downhill path joins, one charge's structure is then given the other charge and relaxed. Each method relaxed both states at those spins, and followed each along the line through the minima, with closed shells kept unpolarised. Lower electronic states were searched for at both minima's structures, and not at the other points. The points take a looser SCF tolerance than the default, which moved a test's energy by under 0.2 meV. Where the carrier leaves its orbital on the defect, the difference of the two curves is extended as a straight line. Levels have Kumagai and Oba's correction (Phys. Rev. B 89, 195205), and count from that method's own band edges. The ions beyond the cell are added, as a second vibration that a point charge displaces, to the relaxation energies, Huang–Rhys factors, light, barriers and cross-sections. Cross-sections follow Alkauskas, Yan and Van de Walle (Phys. Rev. B 90, 075202), on each method's anharmonic curves. All take HSE06's electron–phonon coupling with the bands within 26 meV of the edge, uncorrected for the cell's charge, and a point charge's Sommerfeld factor at HSE06's harmonic mean mass. That analysis is by our own code. There is no spin–orbit coupling, dispersion term, vibrational entropy or narrowing of the gap by vibrations.", "lab_check": {"result": "This kind missed most of the marks that were set before it was compared with measurements. Only its levels passed. The figures are HSE06's, mostly for Si, Ge and GaN, and no gate oxide or silicon nitride was checked.", "levels": "Passed in HSE06 and DD-r²SCAN, and missed in the other two. 55 of 57 were found, and missed by 0.13 eV on average (10% of the gap), and by up to 0.67. DD-r²SCAN's missed by 0.13, HISS's by 0.18 and r²SCAN's by 0.28. Differences within a host missed by 0.14 eV, which is 90% of their mean size, though those over 0.2 eV had the right sign in 93% of pairs. The only three in oxides (Ga₂O₃ and ZnO) were all about 0.4 eV too shallow (34 to 71% of their depth). HSE06's gaps of GaN and AlN are 8% too narrow, and the other hybrids' 5 to 16% too wide. Oxides' gaps may be further off.", "relaxation_energies": "Missed. 20 were too large by 0.17 eV on average (53% of the measured mean), as an offset and not a factor, and the other hybrids' were larger still. In GaN about 0.07 eV of that comes from how the measured ones are defined. Changes within a host were good to 28%, and those over 0.1 eV had the right sign in 96% of pairs. Ten phonon energies were 37% too low, largely as they leave out the ions beyond the cell.", "light": "Missed. All 16 energies were too low, by 0.45 eV on average (17%; DD-r²SCAN's missed by 12% and HISS's by 11%) and by up to 1.3 in ZnO, though changes over 0.2 eV within a host all had the right sign. Ten widths in GaN were within 11% on average, but their order was unreliable.", "cross_sections": "Missed badly. 30 of 44 got a value. The 16 that release under three times their relaxation energy were off by a median factor of 10, and by up to 10⁵. The other 14 were off by a median factor of about 6,000, and by up to 10¹⁰ or more, nearly all too low, as were all 7 at attractive centres.", "barriers": "Missed. The cross-sections' own had a value for only 11, which missed by 0.02 eV on average, or as much as their size. Of the 16 classical barriers on the curves, 8 were under 0.1 eV, and the rest were 0.12 to 2.3 eV. So a high barrier or a small cross-section here doesn't show that the real capture is slow."}, "known_error": "A random sample, of 69 levels of 25 defects, was repeated in HSE06 in a cell about twice as large, at one k-point. In gaps over 2 eV the levels moved by 0.3% of the gap on average, the relaxation energies by 1.5% of their mean and the barriers by 5% of theirs. In narrower gaps those were 1.3%, 7% and 27%, the last mostly in a few cases. Cross-sections typically moved under twofold, but at worst by over 10⁵ (in Ge). By the later, fuller set of those repeats, about one in nine distances between the minima, and one in seven Huang–Rhys factors, moved by 10% or more. Searching 26 crossings in all coordinates changed their barriers by about 20% of their mean, and lowered 5 by over 0.1 eV. In a small cell, VASP's HSE06 repeated 172 sums of the two relaxation energies to 0.3% of their mean in the wider gaps, and to 0.5% in the narrower. In one more it ended in another electronic state, and was 55% higher. A barrier that rests on an extended curve is rough. Searching 47 defects again, with three times the random moves, found a state that was over 0.1 eV lower at 5 of their 154 stable charges (3%), all in oxides.", "definitions": "Q is the mass-weighted distance along the straight line from the higher charge's minimum (x = 0) to the lower's (x = 1). A charge's relaxation energy is its energy at the other's structure above its own minimum. Its phonon energy is from the cell's curvature along Q about that minimum, and its Huang–Rhys factor counts the phonons in its relaxation. A barrier on the curves is the least classical energy at which the two states meet, with the carrier at its band's edge. Tunnelling or a crossing off the line can make a real activation energy far lower, and a repulsive centre's field adds to it. Marcus's is (released − λ)²/4λ, for the mean relaxation energy λ, where the two are within twofold. A capture is inverted if it releases more than the final charge's relaxation energy. Light's energies are vertical ones, between the level and that band's edge. They're given where they lie in the gap and both charges keep the carrier on the defect, and don't show that it glows. A width is at half height, for a Gaussian. It takes one vibration along the line for all those in the cell, and so is narrower than they would give wherever soft and stiff ones both take part. A cross-section is for direct capture by many phonons alone, into one final structure, and is the coefficient over √(3kT/m), with the density-of-states mass. It leaves out capture through excited or hydrogen-like states, other vibrations, Auger capture and light, so a real one can be far larger. The carrier is taken to be in its band, though many oxides trap holes by themselves. A host's atom between the sites, with an empty site beside it, has sometimes just swung aside by about 1 Å, with its bonds whole. A small v is a vacancy.", "notes_with_values_in_HSE06_unless_they_name_another_method": ["Some of these results are doubtful; see the notes after them."], "band_gap_eV": {"HSE06": 3.77, "DD-r²SCAN": 5.0, "HISS": 5.04, "r²SCAN": 2.5}, "level_above_valence_band_eV": {"HSE06": 0.82, "DD-r²SCAN": 1.16, "HISS": 1.1, "r²SCAN": 0.23}, "distance_between_the_minima_u½Å": {"HSE06": 0.88, "DD-r²SCAN": 0.94, "HISS": 0.97, "r²SCAN": 0.81}, "longest_move_of_an_atom_Å": {"HSE06": 0.04, "DD-r²SCAN": 0.06, "HISS": 0.06, "r²SCAN": 0.04}, "part_of_each_relaxation_energy_from_ions_beyond_the_cell_eV": 0.32, "states": [{"charge": 2, "net_spin_μB": 0, "structure_in_HSE06": "One Os lies on a 6-fold site of Ge, with 6 O at 1.84 to 1.90 Å.", "relaxation_energy_eV": {"HSE06": 0.74, "DD-r²SCAN": 0.82, "HISS": 0.86, "r²SCAN": 0.65}, "phonon_energy_meV": {"HSE06": 67, "DD-r²SCAN": 69, "HISS": 70, "r²SCAN": 65}, "Huang_Rhys_factor": {"HSE06": 9.7, "DD-r²SCAN": 11.0, "HISS": 11.0, "r²SCAN": 8.6}}, {"charge": 1, "net_spin_μB": 1, "structure_in_HSE06": "One Os lies on a 6-fold site of Ge, with 6 O at 1.88 to 1.94 Å.", "relaxation_energy_eV": {"HSE06": 0.76, "DD-r²SCAN": 0.84, "HISS": 0.87, "r²SCAN": 0.68}, "phonon_energy_meV": {"HSE06": 69, "DD-r²SCAN": 70, "HISS": 70, "r²SCAN": 67}, "Huang_Rhys_factor": {"HSE06": 9.9, "DD-r²SCAN": 11.0, "HISS": 11.0, "r²SCAN": 8.8}}], "electron_capture": {"reaction": "Os_Ge(+2) + e⁻ → Os_Ge(+1)", "centre": "attractive", "energy_released_eV": {"HSE06": 2.95, "DD-r²SCAN": 3.84, "HISS": 3.94, "r²SCAN": 2.28}, "barrier_on_the_curves_eV": {"DD-r²SCAN": "over 2.5", "HISS": "over 2.5"}, "Marcus's_barrier_eV": {"HSE06": 1.62, "DD-r²SCAN": "over 2.5", "HISS": "over 2.5", "r²SCAN": 0.98}, "emitted_light_eV": {"HSE06": 2.19, "DD-r²SCAN": 3.0, "HISS": 3.07, "r²SCAN": 1.6}, "its_width_at_0_K_eV": {"HSE06": 0.58, "DD-r²SCAN": 0.6, "HISS": 0.61, "r²SCAN": 0.54}, "absorbed_light_that_frees_the_carrier_eV": {"HSE06": 3.69, "DD-r²SCAN": 4.66, "HISS": 4.79}, "doubts_on_the_cross_section": "In HSE06 the capture releases over three times its relaxation energy, where one vibration gives far too little, and other routes usually take over. The coupling along the line is very weak, as it is where symmetry forbids it, so other vibrations, or a band just past the edge, may carry the capture. An attractive centre often captures much faster through its hydrogen-like states.", "direct_multiphonon_cross_section_at_300_K_cm²": {"HSE06": "under 1e-24", "DD-r²SCAN": "under 1e-24", "HISS": "under 1e-24", "r²SCAN": "under 1e-24"}, "in_HSE06": {"coupling_eV_per_u½Å": 0.0, "coupling_taken_at": "Os_Ge(+1)", "Sommerfeld_factor_at_300_K": 13.0}}, "hole_capture": {"reaction": "Os_Ge(+1) + h⁺ → Os_Ge(+2)", "centre": "repulsive", "energy_released_eV": {"HSE06": 0.82, "DD-r²SCAN": 1.16, "HISS": 1.1, "r²SCAN": 0.23}, "barrier_on_the_curves_eV": {"HSE06": 0.0, "DD-r²SCAN": 0.04, "HISS": 0.02, "r²SCAN": 0.07}, "Marcus's_barrier_eV": {"HSE06": 0.0, "DD-r²SCAN": 0.03, "HISS": 0.02, "r²SCAN": 0.07}, "emitted_light_eV": {"HSE06": 0.08, "DD-r²SCAN": 0.34, "HISS": 0.25}, "absorbed_light_that_frees_the_carrier_eV": {"HSE06": 1.58, "DD-r²SCAN": 2.0, "HISS": 1.97, "r²SCAN": 0.9}, "doubts_on_the_cross_section": "The coupling along the line is very weak, as it is where symmetry forbids it, so other vibrations, or a band just past the edge, may carry the capture.", "direct_multiphonon_cross_section_at_300_K_cm²": {"HSE06": 4.1e-23, "DD-r²SCAN": 2.5e-23, "HISS": 3.5e-23, "r²SCAN": 3.7e-24}, "its_range_among_the_hybrids_in_decades": 0.2, "in_HSE06": {"coupling_eV_per_u½Å": 0.0001, "coupling_taken_at": "Os_Ge(+2)", "Sommerfeld_factor_at_300_K": 0.0022, "coefficient_at_300_K_cm³_per_s": 4.2e-16, "cross_section_cm²": {"150 K": 6.7e-24, "450 K": 8.8e-23}, "its_activation_energy_near_300_K_eV": 0.06}}, "agreement_between_methods": {"the_level_lies": {"in the gap's lower half": "HSE06, DD-r²SCAN, HISS and r²SCAN"}, "the_lower_barrier_on_the_curves_is": {"the hole's": "HSE06, DD-r²SCAN, HISS and r²SCAN"}, "the_electron's_capture_is": {"inverted": "HSE06, DD-r²SCAN, HISS and r²SCAN"}, "the_hole's_capture_is": {"inverted": "HSE06, DD-r²SCAN and HISS", "not inverted": "r²SCAN"}, "range_of_λ_among_the_hybrids_as_percent_of_its_mean": 14}, "atoms_in_HSE06": {"orbital_that_takes_the_carrier": "By Löwdin's projections at x = 0.5 and one k-point, which can make like atoms differ, it has 52% on Os1 (mostly d), 7% on O3 (mostly p), 7% on O5 (mostly p), 7% on O6 (mostly p) and 7% on O4 (mostly p), and 1% on the half of the atoms that is furthest from the defect.", "bonds_and_near_distances_that_change_most_Å_from_+2_to_+1": ["O1–Ge6 2.003 → 1.946", "Ge5–O1 2.003 → 1.946", "Ge3–O2 2.003 → 1.946", "O2–Ge4 2.002 → 1.946", "Ge1–O5 1.979 → 1.931", "Ge2–O3 1.979 → 1.932"], "columns": "atom | place at x = 0, in Å from the defect's middle | move to x = 1, in Å | moments at x = 0 and 1, in μB | Bader charges likewise", "nearest_atoms": ["Os1 | 0.00 0.00 0.00 | 0.00 0.00 0.00 | 0.00 0.65 | 2.68 2.44", "O1 | -1.30 1.30 0.00 | -0.03 0.03 0.00 | 0.00 0.01 | -1.11 -1.17", "O2 | 1.30 -1.30 0.00 | 0.03 -0.03 0.00 | 0.00 0.01 | -1.11 -1.17", "O3 | -0.84 -0.84 1.48 | -0.01 -0.01 0.03 | 0.00 0.06 | -1.12 -1.19", "O4 | -0.84 -0.84 -1.48 | -0.01 -0.01 -0.03 | 0.00 0.06 | -1.12 -1.19", "O5 | 0.84 0.84 -1.48 | 0.01 0.01 -0.03 | 0.00 0.06 | -1.12 -1.19", "O6 | 0.84 0.84 1.48 | 0.01 0.01 0.03 | 0.00 0.06 | -1.12 -1.19", "Ge1 | 2.24 2.24 -1.44 | -0.02 -0.02 0.00 | 0.00 0.00 | 2.63 2.63", "Ge2 | -2.24 -2.24 1.44 | 0.02 0.02 0.00 | 0.00 0.00 | 2.63 2.63", "Ge3 | 2.25 -2.25 -1.49 | -0.01 0.01 0.02 | 0.00 0.01 | 2.63 2.63", "Ge4 | 2.25 -2.25 1.49 | -0.01 0.01 -0.02 | 0.00 0.01 | 2.63 2.63", "Ge5 | -2.25 2.25 -1.49 | 0.02 -0.02 0.02 | 0.00 0.01 | 2.63 2.63", "Ge6 | -2.25 2.25 1.49 | 0.02 -0.02 -0.02 | 0.00 0.01 | 2.63 2.63"]}, "curves_in_HSE06": {"columns": "x | Q in u½Å | the cell's energy in eV above its own minimum, of Os_Ge(+2) | of Os_Ge(+1). Brackets mark a point that the curve leaves out, as one charge's electrons are changing their state there or before it, and a dash one that wasn't obtained.", "points": ["-2.46 | -2.17 | 2.604 | 5.190", "-1.81 | -1.60 | 1.403 | 3.432", "-1.19 | -1.05 | 0.603 | 2.086", "-0.58 | -0.51 | 0.141 | 1.084", "0.00 | 0.00 | 0.000 | 0.436", "0.25 | 0.22 | 0.026 | 0.245", "0.50 | 0.44 | 0.104 | 0.109", "0.75 | 0.66 | 0.234 | 0.027", "1.00 | 0.88 | 0.415 | 0.000", "1.57 | 1.38 | 1.012 | 0.141", "2.17 | 1.91 | 1.923 | 0.601", "2.78 | 2.45 | (3.082) | 1.401", "3.42 | 3.02 | (4.362) | 2.600"]}, "host_crystal": {"primitive_cell_Å": ["0.0000 0.0000 2.8701", "4.4116 0.0000 0.0000", "0.0000 4.4116 0.0000"], "supercell_matrix": [[3, 0, 2], [-3, 2, 0], [-3, 0, 2]], "nearest_image_Å": 12.3, "means_over_directions_in_r²SCAN": {"optical_permittivity": 4.02, "static_permittivity": 13.1, "mean_longitudinal_optical_phonon_meV": 91}, "masses_of_one_band_and_valley_in_HSE06": {"electron": {"density_of_states": 0.27, "harmonic_mean": 0.27}, "hole": {"density_of_states": 1.3, "harmonic_mean": 1.3}}}, "notes_on_the_results": {"notes_with_values_in_HSE06_unless_they_name_another_method": ["At its own structure Os_Ge(+1) has a lower electronic state than the one whose values are given: by 0.12 eV in DD-r²SCAN (net spin 3 μB) and 0.07 eV in HISS (net spin 3 μB).", "When the lowest Os_Ge(+1) was given a hole, it relaxed to a state 0.35 eV above the lowest Os_Ge(+2), which has a net spin of 0 μB against this one's 2.", "One carrier changes the net spin by only 1 μB, so no single capture joins the two charges' lowest states."]}, "run_times": ["HSE06 relaxation and search for lower electronic states in our DFT code, 4 runs (144 atoms): 27 to 79 s each on one H100.", "HSE06 in our DFT code: both charges' relaxations, the points of both curves, and the searches for lower electronic states (144 atoms): 213 s on one H100.", "HSE06 relaxation of the perfect supercell, and band edges in the primitive cell, in our DFT code (144 atoms): 15 s on one H100.", "HSE06 electron–phonon couplings with the band edges in our DFT code (144 atoms): 155 s on one H100.", "DD-r²SCAN in our DFT code: both charges' relaxations, the points of both curves, and the searches for lower electronic states (144 atoms): 406 s on one H100.", "DD-r²SCAN relaxation of the perfect supercell, and band edges in the primitive cell, in our DFT code (144 atoms): 16 s on one H100.", "HISS in our DFT code: both charges' relaxations, the points of both curves, and the searches for lower electronic states (144 atoms): 345 s on one H100.", "HISS relaxation of the perfect supercell, and band edges in the primitive cell, in our DFT code (144 atoms): 26 s on one H100.", "r²SCAN in our DFT code: both charges' relaxations, the points of both curves, and the searches for lower electronic states (144 atoms): 828 s on 32 vCPUs (AMD EPYC 9755).", "r²SCAN relaxation of the perfect supercell, and band edges in the primitive cell, in our DFT code (144 atoms): 33 s on 32 vCPUs (Intel Xeon)."]}